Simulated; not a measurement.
{"formula": "Tl3AsS4", "space_group": "Pnma", "property": "spin–orbit splittings at the band edges", "method": {"name": "r²SCAN with spin–orbit coupling", "program": "dft", "known_error": "In our tests on 11 semiconductors with no atom heavier than tellurium, r²SCAN's split-off energies were typically 5% under the measured ones (in Carrier and Wei, arXiv:cond-mat/0403409), while its gaps are usually too narrow, and its spin splittings have had only one test against measurement (Sakano et al., arXiv:1205.3005)."}, "notes": ["The bands, and so the gap, were made self-consistent with spin–orbit coupling, with no atom moved.", "The crystal has an inversion, which with time reversal keeps every level twofold, so no band's spins are split.", "Coordinates of k are in the reciprocal axes of the conventional cell.", "The remaining notes are on the crystal's structure and ground state.", "The gap in r²SCAN+rVV10 is typically 20 to 30% too narrow, by our tests."], "values": {"r²SCAN_gap_without_the_coupling_eV": 1.72, "r²SCAN_gap_with_the_coupling_eV": 1.63, "valence_top_at": "zone-boundary point k = (0, 0, 0.5)", "conduction_bottom_at": "near k = (0.21, 0, 0)", "valence_spin_splitting_meV": 0, "valence_spin_splitting_coefficient_α_eV_Å": 0, "conduction_spin_splitting_meV": 0, "conduction_spin_splitting_coefficient_α_eV_Å": 0}, "measured": ["Measured: band gap 1.8 eV."], "structure": {"cell": {"a": 8.889, "b": 10.781, "c": 9.083}, "sites": [["Tl", "4c", 0.1121, 0.25, 0.1098], ["Tl", "8d", 0.0633, 0.5485, 0.3045], ["As", "4c", 0.2187, 0.25, 0.5271], ["S", "4c", 0.1936, 0.25, 0.7674], ["S", "4c", 0.494, 0.25, 0.0674], ["S", "8d", 0.1565, 0.5854, 0.9644]], "relaxed_in": "r²SCAN+rVV10", "starting_structure": "a measured one from the Crystallography Open Database"}, "ground_state": {"method": "r²SCAN+rVV10", "program": "dft", "energy_above_hull_meV_per_atom": 0, "magnetic_order": "none"}, "notes_on_the_results": {"notes": ["Without the coupling, neither edge is a threefold level that lies clear of the other bands, so no split-off energy is given."]}, "run_times": {"this_property": ["r²SCAN single point (32 atoms, 3×3×3 k-mesh): 26 s on 4 vCPUs (AMD EPYC).", "r²SCAN single point (32 atoms, 54 k-points): 10 s on 16 vCPUs (AMD EPYC).", "r²SCAN single point with band energies, 3 runs (32 atoms, 3×3×3 k-mesh): from 28 s (bands at 7 k-points) to 34 s (bands at 49 k-points) on 16 vCPUs (Intel Xeon), summing to 93 s.", "r²SCAN+SOC single point with band energies (32 atoms, 3×3×3 k-mesh, with a search for the band edges over many further k-points): 65 s on 16 vCPUs (Intel Xeon).", "Together these used 47 vCPU-minutes."]}}